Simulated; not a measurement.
{"material": "amorphous SiO₂/largely crystalline HfO₂ with an oxide layer of 50% Sr and 50% Zr", "family": "dipole layers between amorphous silica and largely crystalline hafnia", "design": {"dopant": "Zr", "codopant": "Sr", "share": 50}, "added_cations_1e14_per_cm2": {"Sr": 3.63, "Zr": 3.63}, "method": "Learned potentials made this structure. NEP89 quenched the two films, and PET-MAD relaxed them, and then, with every mass set to 25 u, melted the middle of the stack at 5000 K, held it at 3200 K for 4.5 ps, cooled it to 1400 K in 9 ps and then to 100 K, and relaxed it. r²SCAN at 500 eV (PAW, Γ point, dipole correction) then relaxed it for up to 12 steps, towards 0.12 eV/Å. Atoms tagged 0 stayed where the potentials put them, and those tagged 2 moved as one body. The undoped stacks' and crystalline oxides' values were calculated beforehand in the DFT code, with the same PAW files. A threshold shift is the vacuum step of a blank, which is the same stack with a layer of HfO₂, less this stack's.", "check_against_measurements": "This method missed its check: for six elements, differences between mean shifts were 0.32 V off, where 0.25 was allowed and predicting no change gives 0.44. That supports a large change's direction, and not its size. The other quantities are unchecked. Measured with Sr alone, in other stacks: the most negative of five caps of unknown dose (Kirsch et al., Applied Physics Letters, 2008), whose shifts were 0.25 to 0.6 V in size (Sivasubramani et al., VLSI Symposium 2007). No measured shift was compared for Zr.", "limits": "There is no silicon channel, gate metal or fixed charge, and the layer was put at the interface by hand. The potentials have no explicit long-range electrostatics. PET-MAD's energies favour large dipoles more than r²SCAN's do, so it probably exaggerates differences between layers. The slab's free faces can set its gap. The melt's height is fixed by an assumed volume for each oxide, which the added thickness mostly repeats.", "note": "This is one small glass. Its step scatters from glass to glass by 0.6 to 1.2 V, depending on the layer, so only the mean of many is a prediction. A state's shares are as the DFT code divides it among the atoms, and another division would give other shares.", "zero_of_the_shifts": "The blank only adds HfO₂ to HfO₂, which should shift nothing, yet its vacuum step lies 0.26 ± 0.05 V from that of the stack with no layer, for an unknown cause. So the zero of these shifts is unsure by about that much, and those from the blank were mostly more negative than the measured ones.", "threshold_shift_of_all_cells_V": {"mean": -0.602, "standard_error": 0.078, "cells": 128, "mean_from_the_stack_with_no_layer": -0.338}, "r2SCAN": {"vacuum_step_hafnia_less_silica_eV": -0.738, "slab_gap_eV": 4.359, "highest_filled_state_shares": {"O": 0.95, "Si": 0.0, "Hf": 0.05, "Sr": 0.0, "Zr": 0.0}, "lowest_empty_state_shares": {"O": 0.49, "Si": 0.02, "Hf": 0.28, "Sr": 0.04, "Zr": 0.17}, "threshold_shift_V": -0.26, "largest_force_left_eV_per_angstrom": 0.694, "dopants": {"Sr": {"effective_coordination_number": 5.7, "oxygen_bond_angstrom": 2.595, "share_of_its_oxygens_on_Si": 0.43, "share_of_its_oxygens_on_Hf": 0.61}, "Zr": {"effective_coordination_number": 4.74, "oxygen_bond_angstrom": 2.039, "share_of_its_oxygens_on_Si": 0.42, "share_of_its_oxygens_on_Hf": 0.47}}, "Si_O_Si_bridges": 42, "oxygens_on_one_Si": 12, "O_O_bonds": 0}, "structure_from_the_learned_potentials": {"cell_angstrom": [10.5, 10.5, 29.0], "elements": "O O Si Si Si Si O Si O O O Si O O O O O O O O Si Si Si Si O O O O O O O Si O O O O O O Si O Si O O O Si Si Si Si O O Si Si Si O O O Si O O O O O O Si Si Si O O O O O O Hf O O O Hf O Hf O O Hf Hf O Hf O O O O Hf O Hf Hf O O O O O O O O O O O O O O O O Hf O O Hf Hf O Hf O O O O Hf Hf Hf O Hf Hf Hf Hf O O O O O O Hf O O O O Hf Hf O O Hf Sr O Sr O O Sr Zr Zr O Zr Zr O O O O O O O Sr O", "tags": "01000011111001110101001001000010001001101101101111101111101100010011000011211122222122212221112211222121211111121222211212121221121122211211212111111111111111111111", "positions_angstrom": [[1.488, 1.186, 6.829], [3.625, 1.458, 9.788], [5.208, 3.607, 6.173], [2.001, 6.512, 8.394], [0.108, 1.765, 7.524], [2.524, 10.424, 6.603], [8.7, 2.362, 10.64], [2.231, 2.636, 15.029], [5.37, 1.018, 11.786], [5.622, 9.212, 12.932], [2.669, 5.446, 11.734], [10.142, 4.735, 7.824], [2.964, 9.984, 8.122], [0.287, 1.273, 11.696], [7.11, 9.747, 10.824], [1.166, 3.298, 16.059], [0.076, 7.246, 5.03], [1.048, 10.222, 13.722], [6.92, 10.474, 6.042], [4.41, 7.287, 11.652], [5.449, 0.636, 6.376], [6.545, 5.991, 6.315], [4.081, 4.695, 11.506], [3.738, 6.014, 6.038], [5.057, 3.62, 7.79], [6.714, 3.773, 9.695], [7.717, 6.801, 5.559], [5.443, 2.107, 5.696], [2.614, 6.814, 5.206], [1.752, 9.341, 5.672], [2.307, 7.194, 9.833], [5.653, 4.68, 8.853], [9.348, 0.839, 7.014], [1.266, 7.563, 7.398], [8.358, 7.596, 9.99], [9.539, 5.99, 7.003], [3.376, 6.123, 7.623], [4.634, 9.632, 10.202], [8.224, 3.858, 10.199], [9.103, 8.836, 6.145], [5.661, 9.925, 11.468], [0.244, 1.704, 9.123], [10.342, 3.314, 7.043], [2.616, 1.098, 15.467], [8.594, 6.673, 11.323], [9.23, 7.217, 5.959], [3.92, 1.607, 11.37], [0.139, 10.032, 15.135], [4.577, 5.064, 9.992], [9.149, 4.405, 9.021], [9.863, 1.245, 10.394], [4.172, 0.146, 9.001], [2.829, 7.049, 11.382], [10.146, 6.824, 11.657], [2.054, 7.967, 12.474], [1.139, 9.368, 16.231], [1.371, 1.066, 12.825], [7.96, 9.428, 8.239], [2.856, 0.73, 12.26], [9.468, 10.183, 10.203], [6.523, 4.466, 5.747], [3.907, 4.44, 5.61], [3.986, 0.092, 5.856], [8.219, 9.209, 9.8], [1.427, 7.761, 5.781], [8.323, 10.082, 6.812], [8.299, 5.046, 11.319], [3.773, 3.133, 11.757], [5.176, 6.732, 5.848], [1.083, 5.178, 8.434], [6.45, 5.825, 7.966], [5.37, 0.556, 7.995], [7.616, 0.912, 19.596], [4.334, 6.15, 17.807], [7.514, 4.405, 22.148], [2.399, 2.858, 19.906], [10.117, 2.175, 16.985], [10.309, 3.245, 18.832], [7.515, 8.186, 23.527], [0.519, 6.939, 21.946], [4.014, 4.411, 22.158], [5.765, 5.522, 22.431], [4.012, 8.189, 23.533], [0.05, 8.705, 19.097], [5.765, 0.278, 22.44], [0.514, 4.41, 22.157], [9.264, 1.64, 23.92], [5.82, 5.866, 20.346], [2.263, 1.645, 23.927], [4.014, 2.941, 23.551], [5.764, 1.642, 23.917], [0.649, 6.944, 19.748], [7.224, 7.316, 19.834], [6.183, 0.914, 17.884], [2.264, 9.337, 23.964], [2.264, 4.09, 23.97], [7.423, 3.118, 13.702], [7.477, 9.351, 19.192], [9.261, 4.085, 23.969], [0.517, 9.664, 22.147], [4.007, 1.692, 21.964], [5.68, 0.64, 20.343], [2.263, 6.895, 23.911], [8.503, 1.271, 17.684], [7.513, 1.687, 21.962], [8.744, 3.758, 16.701], [0.874, 1.012, 18.066], [6.004, 4.339, 16.484], [5.319, 8.218, 19.536], [6.946, 2.783, 17.297], [0.212, 5.796, 18.193], [4.002, 6.94, 21.947], [4.336, 1.343, 16.5], [0.516, 8.187, 23.532], [5.766, 9.333, 23.959], [2.264, 0.283, 22.445], [7.514, 9.66, 22.141], [2.471, 7.924, 19.08], [9.158, 6.035, 20.27], [4.013, 9.664, 22.147], [5.87, 6.408, 16.46], [0.514, 2.94, 23.552], [5.663, 9.484, 17.991], [9.266, 6.89, 23.899], [0.699, 1.836, 19.947], [9.264, 5.521, 22.431], [2.264, 5.527, 22.436], [4.028, 6.693, 19.723], [7.512, 3.208, 19.15], [5.767, 4.087, 23.97], [7.486, 6.184, 18.178], [3.686, 10.486, 18.205], [5.762, 6.893, 23.898], [0.516, 1.692, 21.965], [7.514, 2.938, 23.548], [5.192, 4.986, 12.67], [9.424, 0.688, 20.352], [9.263, 9.33, 23.957], [4.282, 2.616, 18.084], [8.976, 4.817, 18.595], [9.266, 0.277, 22.44], [6.613, 8.249, 16.761], [7.513, 6.934, 21.943], [3.863, 1.457, 19.732], [9.183, 4.569, 14.254], [2.283, 5.694, 20.274], [7.23, 10.21, 15.0], [3.691, 3.319, 15.1], [4.755, 7.215, 14.887], [2.426, 4.394, 17.929], [1.604, 9.585, 18.276], [5.778, 6.977, 13.175], [0.295, 6.29, 14.444], [0.189, 7.717, 13.322], [5.858, 3.81, 14.407], [2.158, 0.296, 20.266], [7.714, 7.266, 12.535], [9.929, 0.943, 15.394], [6.803, 5.736, 14.622], [1.417, 2.476, 13.62], [6.017, 1.933, 15.538], [9.521, 9.003, 14.568], [3.402, 9.227, 14.334], [4.935, 9.998, 16.018]]}, "structure_after_r2SCAN": {"cell_angstrom": [10.5, 10.5, 29.0], "elements": "O O Si Si Si Si O Si O O O Si O O O O O O O O Si Si Si Si O O O O O O O Si O O O O O O Si O Si O O O Si Si Si Si O O Si Si Si O O O Si O O O O O O Si Si Si O O O O O O Hf O O O Hf O Hf O O Hf Hf O Hf O O O O Hf O Hf Hf O O O O O O O O O O O O O O O O Hf O O Hf Hf O Hf O O O O Hf Hf Hf O Hf Hf Hf Hf O O O O O O Hf O O O O Hf Hf O O Hf Sr O Sr O O Sr Zr Zr O Zr Zr O O O O O O O Sr O", "tags": "01000011111001110101001001000010001001101101101111101111101100010011000011211122222122212221112211222121211111121222211212121221121122211211212111111111111111111111", "positions_angstrom": [[1.488, 1.186, 6.829], [3.626, 1.489, 9.755], [5.208, 3.607, 6.173], [2.001, 6.512, 8.394], [0.108, 1.765, 7.524], [2.524, 10.424, 6.603], [8.748, 2.503, 10.726], [2.296, 3.007, 14.999], [5.478, 1.163, 11.637], [5.536, 9.439, 12.929], [2.681, 5.576, 11.759], [10.142, 4.735, 7.824], [2.964, 9.984, 8.122], [0.394, 1.42, 11.683], [7.117, 9.756, 10.774], [1.168, 3.806, 15.879], [0.076, 7.246, 5.03], [1.127, 10.527, 13.787], [6.92, 10.474, 6.042], [4.34, 7.439, 11.623], [5.449, 0.636, 6.376], [6.545, 5.991, 6.315], [4.126, 4.862, 11.525], [3.738, 6.014, 6.038], [5.057, 3.62, 7.79], [6.697, 3.725, 9.665], [7.717, 6.801, 5.559], [5.443, 2.107, 5.696], [2.614, 6.814, 5.206], [1.752, 9.341, 5.672], [2.257, 7.228, 9.808], [5.653, 4.68, 8.853], [9.348, 0.839, 7.014], [1.266, 7.563, 7.398], [8.784, 7.758, 10.131], [9.539, 5.99, 7.003], [3.376, 6.123, 7.623], [4.633, 9.673, 10.211], [8.19, 3.937, 10.187], [9.103, 8.836, 6.145], [5.687, 10.037, 11.427], [0.254, 1.794, 9.119], [10.342, 3.314, 7.043], [2.599, 1.521, 15.601], [8.5, 6.778, 11.435], [9.23, 7.217, 5.959], [4.005, 1.75, 11.305], [0.182, 10.425, 15.2], [4.638, 5.185, 10.0], [9.137, 4.414, 9.002], [9.904, 1.399, 10.427], [4.172, 0.146, 9.001], [2.781, 7.182, 11.356], [9.805, 6.644, 12.409], [1.942, 8.202, 12.286], [1.177, 9.799, 16.308], [1.488, 1.312, 12.818], [7.96, 9.428, 8.239], [2.973, 0.925, 12.29], [9.466, 10.361, 10.223], [6.523, 4.466, 5.747], [3.907, 4.44, 5.61], [3.986, 0.092, 5.856], [8.311, 9.293, 9.811], [1.427, 7.761, 5.781], [8.323, 10.082, 6.812], [8.144, 5.222, 11.164], [3.876, 3.28, 11.674], [5.176, 6.732, 5.848], [1.083, 5.178, 8.434], [6.45, 5.825, 7.966], [5.37, 0.556, 7.995], [7.753, 1.336, 19.58], [4.434, 6.604, 17.831], [7.635, 5.002, 22.14], [2.542, 3.412, 19.808], [10.195, 2.665, 16.98], [10.453, 3.795, 18.786], [7.635, 8.783, 23.519], [0.64, 7.536, 21.937], [4.135, 5.008, 22.149], [5.886, 6.119, 22.423], [4.133, 8.786, 23.525], [0.179, 9.274, 19.151], [5.885, 0.875, 22.432], [0.635, 5.007, 22.149], [9.385, 2.237, 23.912], [5.938, 6.409, 20.338], [2.384, 2.242, 23.919], [4.135, 3.538, 23.543], [5.885, 2.239, 23.909], [0.761, 7.488, 19.732], [7.34, 7.819, 19.817], [6.31, 1.373, 17.829], [2.385, 9.934, 23.956], [2.385, 4.687, 23.962], [7.841, 3.697, 13.772], [7.584, 9.843, 19.169], [9.381, 4.682, 23.961], [0.638, 10.261, 22.139], [4.127, 2.289, 21.956], [5.807, 1.197, 20.323], [2.384, 7.492, 23.902], [8.609, 1.797, 17.729], [7.634, 2.284, 21.954], [8.852, 4.27, 16.706], [0.962, 1.545, 18.066], [6.117, 4.812, 16.457], [5.424, 8.74, 19.506], [7.014, 3.293, 17.368], [0.328, 6.348, 18.176], [4.123, 7.537, 21.939], [4.47, 1.868, 16.442], [0.637, 8.784, 23.524], [5.887, 9.93, 23.951], [2.385, 0.88, 22.437], [7.635, 10.257, 22.133], [2.598, 8.451, 19.032], [9.266, 6.588, 20.246], [4.133, 10.262, 22.139], [5.958, 6.862, 16.462], [0.635, 3.537, 23.544], [5.729, 9.98, 17.961], [9.386, 7.487, 23.891], [0.826, 2.408, 19.934], [9.385, 6.118, 22.423], [2.385, 6.124, 22.428], [4.137, 7.215, 19.716], [7.652, 3.802, 19.148], [5.888, 4.684, 23.962], [7.588, 6.708, 18.144], [3.807, 11.034, 18.188], [5.883, 7.49, 23.89], [0.637, 2.289, 21.956], [7.635, 3.535, 23.54], [5.207, 5.192, 12.708], [9.558, 1.249, 20.348], [9.384, 9.928, 23.949], [4.519, 3.134, 18.041], [9.086, 5.349, 18.563], [9.386, 0.874, 22.432], [6.656, 8.745, 16.715], [7.633, 7.531, 21.935], [4.003, 2.015, 19.706], [9.757, 4.984, 14.349], [2.388, 6.246, 20.269], [7.291, 10.618, 15.005], [3.792, 3.622, 15.084], [4.684, 7.542, 14.973], [2.499, 4.939, 17.84], [1.728, 10.132, 18.311], [5.643, 7.264, 13.196], [0.795, 6.944, 14.746], [0.267, 8.083, 13.43], [6.187, 4.243, 14.392], [2.287, 0.874, 20.255], [7.357, 7.533, 12.248], [9.992, 1.347, 15.427], [6.877, 6.252, 14.612], [1.551, 2.756, 13.553], [6.204, 2.412, 15.493], [9.565, 9.392, 14.617], [3.403, 9.535, 14.504], [4.997, 10.508, 15.956]]}, "run_times": ["melt and quench of 2 cells with the learned potential PET-MAD, 64 runs (164 atoms): 3,184 to 4,962 s each on 4 vCPUs (AMD EPYC, Intel Xeon).", "r²SCAN relaxation, 128 runs (164 atoms): 120 to 1,260 s each on 16 vCPUs (AMD EPYC, Intel Xeon).", "HSE06 single point, 4 runs (164 atoms): 461 to 1,024 s each on 16 vCPUs (AMD EPYC, Intel Xeon)."]}